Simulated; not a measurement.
{"title": "A matched pair for the selective deposition of HfO₂: HfI₄, with no inhibitor, on oxidised Mo and on SiO₂", "precursor": "HfI₄ [hafnium tetraiodide]", "series": ["Selective deposition: HfI₄ [hafnium tetraiodide], with no inhibitor, on two surfaces. The first is each member in turn, and the second is amorphous SiO₂ with 4.1 OH per nm²", "Selective deposition: each precursor, with no inhibitor, on two surfaces. The first is amorphous MoO₃ with 4.1 OH per nm² (a model of molybdenum's native oxide), and the second is amorphous SiO₂ with 4.1 OH per nm²"], "method": "Plane-wave PAW DFT, on periodic slabs. Learned potentials quenched any glass and proposed the poses and paths, and r²SCAN+rVV10 refined the lowest, so it gives the structures, bond lengths and charges. The other functionals' energies are single points on those structures, with hybrids only where the slab has a gap. A lower pose or path may exist, and only a few sorts of first reaction were searched.", "known_errors": "Such calculations failed our test of whether they predict a measured selectivity. A kinetic rule, which we fixed beforehand, turned their energies into a call of growth on one surface, on the other, or with no selectivity. It was right for 22 of 50 published cases (44%), where always saying “no selectivity” is right for 25. Of the 25 selective cases it got 6 and had 3 backwards, and it called 9 of the other 25 selective. Where all the functionals agreed it was right for 19 of 38. On 24 further cases it got 11, as does that same guess. This tests the slabs, the energies and that rule together, and says nothing of any one energy's accuracy. The simpler comparisons of rates that are given here weren't tested themselves, and neither they nor the methods' agreement should be read as a forecast of whether or where a film grows. Each surface is one small, ideal patch, which is taken to stay as it is. A rate is that of the most reactive site that was found, however scarce, so a face with few such sites can seem as reactive as one with many. Steps, grain boundaries, dirt, later reactions, the precursor's decomposition in the gas and the growth of nuclei are left out, so a ratio of first steps' rates isn't a film's selectivity. This method's transition states missed our check against measurements: r²SCAN+rVV10 put 18 of 19, mostly of small molecules on silicon and metals, lower against the gas than experiments do, and was off by 0.38 eV on average (76% of their mean size, or 3.7 decades in a rate at 250 °C), and rev-vdW-DF2 by 0.30 eV (59%). A second check judged r²SCAN+rVV10's mean errors by pass marks that we fixed beforehand. Its measurements are mostly of small molecules, and its desorptions mostly of weakly bound ones, near 200 K. The 55 free-energy barriers to desorption from metals were 22% off, mostly too high, which passes, but is no better than guessing one value for all (rev-vdW-DF2 was 30% off, mostly too low, and misses). Without Au and Ag r²SCAN+rVV10's error is 32%, which would miss. The 31 on bare oxides and graphite were 18% off, which passes (rev-vdW-DF2 was 29% off, and misses). The 20 prefactors of desorption were 1.5 decades off, mostly too high, which only just passes, but is no better than guessing one value for all. The 16 free-energy barriers to a first reaction on metals were 26% off, mostly too low, which misses (rev-vdW-DF2 was 26% off, mostly too low, and misses). The 14 free-energy barriers to a layer's decomposition on metals were 51% off, mostly too high, which misses, and is no better than guessing one value for all (rev-vdW-DF2 was 50% off, and misses). The worst was four times too high, in a perfect layer that left its fragments no free site, and 3 more layers gave no value. The 10 chances that a precursor reacts at a collision were 4.2 decades off, too high in 8, which misses, and is no better than guessing one value for all (rev-vdW-DF2 was 4.0 decades off, too high in 8, and misses). About half of those references are our estimates from the dose that saturates a face, whereas the calculation is for its best site. The 12 chances that H₂ or CH₄ reacts at a collision with a metal were 1.6 decades off, too high in 12, which passes (rev-vdW-DF2 was 1.0 decades off, too high in 10, and passes). The 43 full layers' densities were 27% off, which misses. On metals the outcome was right for 42 of 43 molecules that react on heating, and 18 of 27 that leave whole, which misses. Another 5 of its slowest cases hadn't ended. No rate was checked for a precursor of Mo, Ru or Hf, on a native oxide, or for any precursor on a layer. The SiO₂ slab isn't in its lowest form. The values here count from the slab as it was prepared, unless they say otherwise.", "definitions": "Energies are electronic ones, in eV, with no zero-point term. A binding energy, a top and a reaction energy count from the surface and the molecule apart, and are negative where they lie lower. A reaction's top is its highest saddle, or what stands in for one, and its products may lie higher still. Its barrier is that top above the whole molecule's bound state, as it's given. No barrier was searched between that state and the gas or a path's start, so the desorption barrier is taken as the binding's size. A reaction's values are those of the site where its path was followed, and its product may lie lower at another. A table of the fastest reaction's rates takes each method's own fastest at each temperature. A star marks what is bound to the surface, and ·H a molecule or ligand that has taken up a hydrogen.", "rates": {"about": "Rates are by transition-state theory, from each named method's energies on r²SCAN+rVV10's structures, with a value for each temperature. The spread is the range of the methods' logarithms. rev-vdW-DF2 and optB88-vdW are close kin, so their agreement shows little. Gases are ideal, with their translation, rigid rotation, symmetry number and spin. Calculated vibrations are r²SCAN+rVV10's harmonic ones, of the whole molecule and of the surface's light atoms that it engages. A small imaginary one counts as real, and any under 50 cm⁻¹ is raised to that. Every site is taken to cover 0.2 nm², to match the calculated one, to ignore its neighbours and to trap each molecule that strikes it while it's empty. Desorption follows from that by detailed balance. “At once” marks a constant over kT/h, about 10¹³ s⁻¹, where this theory fails and no spread is given. A reaction's rate is how fast an unreacted site is converted for good, if that were its only reaction. A product can fall back until its by-product leaves, or until a further step uses it up, which is assumed to take a second. Only the time that a site spends unreacted is counted, so a rate can exceed that step's. The rate includes the wait for a molecule, so it can't exceed the collisions, and methods that all reach that limit may still differ on the barrier. Tunnelling, other conformers and a weakly bound molecule's free gliding are left out, so the spread isn't the whole error. These are single steps on an ideal face, and not rates of growth.", "celsius": [150, 250, 350], "pressures_Pa": {"precursor": 10}}, "surfaces": {"oxidised Mo": {"is": "amorphous MoO₃ with 4.1 OH per nm² (a model of molybdenum's native oxide)", "note": "This is one patch of 1.5 nm² of one glass, whose sites differ from each other and from other patches'. It has a hollow about 5 Å deep. All of its Mo is Mo(VI), where a real native oxide has lower oxides and the metal beneath it, which can take or give electrons.", "slab's_band_edges_from_the_vacuum_eV": {"r²SCAN+rVV10": {"highest_filled": -8.36, "lowest_empty": -6.07}, "HSE06-D3(BJ)": {"highest_filled": -9.15, "lowest_empty": -5.84}}}, "SiO₂": {"is": "amorphous SiO₂ with 4.1 OH per nm²", "note": "This is one patch of 1.5 nm² of one glass, whose sites differ from each other and from other patches'. It has strained small rings, and hollows about 5 Å deep.", "its_form_here": "These are the values of another form of the surface, 0.02 eV below the prepared one in r²SCAN+rVV10, to which it relaxed once a molecule was taken off.", "slab's_band_edges_from_the_vacuum_eV": {"r²SCAN+rVV10": {"highest_filled": -7.92, "lowest_empty": -1.74}, "HSE06-D3(BJ)": {"highest_filled": -8.86, "lowest_empty": -1.55}}}}, "precursor_on_the_clean_surfaces": {"oxidised Mo": {"cell": "1.46 nm², 105 atoms before the gas, 1×1 k-points and 540 eV", "doubts": ["Some of these results are doubtful; see the notes after them."], "whole_molecule": {"held_by": "2 bonds between its Hf and the face's O, 1 bond between its I and the face's Mo and 2 hydrogen bonds between its I and the face's H", "shortest_distances_Å": {"its Hf to the face's O": 2.1, "its I to the face's Mo": 3.08, "its I to the face's H": 2.41}, "its_most_stretched_bond": "Hf–I, by 14%", "bader_charge_of_the_bound_molecule_e": 0.33, "binding_energy_eV": {"r²SCAN+rVV10": -1.58, "rev-vdW-DF2": -1.22, "optB88-vdW": -1.52, "HSE06-D3(BJ)": -1.45, "spread": "0.36 eV (23%)"}, "vibrations": "calculated", "desorption": {"log10_prefactor_per_second_at_250_C": 18.2, "log10_rate_constant_per_second": {"r²SCAN+rVV10": [0.6, 4.0, 6.2], "rev-vdW-DF2": [4.9, 7.5, 9.2], "optB88-vdW": [1.2, 4.5, 6.7], "HSE06-D3(BJ)": [2.1, 5.2, 7.2], "spread": [4.3, 3.5, 3.0]}}}, "fastest_reaction_by_r²SCAN+rVV10_at_250_C": {"equation": "O–H* + HfI₄ → O–HfI₃* + HI", "sort": "exchange of its I with the face's O–H", "lengths_at_its_top_Å": {"O–H, parting": 1.37, "H–I, forming": 1.78, "Hf–O, forming": 2.17}, "barrier_eV": {"r²SCAN+rVV10": 0.84, "rev-vdW-DF2": 0.61, "optB88-vdW": 0.71, "HSE06-D3(BJ)": 0.51, "spread": "0.33 eV (39%)"}, "top_eV": {"r²SCAN+rVV10": -0.73, "rev-vdW-DF2": -0.61, "optB88-vdW": -0.82, "HSE06-D3(BJ)": -0.94, "spread": "0.33 eV (45%)"}, "reaction_energy_with_the_by_product_in_the_gas_eV": {"r²SCAN+rVV10": -0.75, "rev-vdW-DF2": -0.66, "optB88-vdW": -0.83, "HSE06-D3(BJ)": -0.77, "spread": "0.17 eV (23%)"}, "desorption_barrier_of_the_by_product_eV": {"r²SCAN+rVV10": 0.46, "rev-vdW-DF2": 0.43, "optB88-vdW": 0.49, "HSE06-D3(BJ)": 0.67, "spread": "0.24 eV (52%)"}, "vibrations": "calculated", "log10_prefactor_per_second_at_250_C": 13.6}, "log10_rate_of_the_fastest_reaction_per_site_per_second": {"r²SCAN+rVV10": [4.0, 3.9, 3.9], "rev-vdW-DF2": [4.0, 3.9, 3.8], "optB88-vdW": [4.0, 3.9, 3.9], "HSE06-D3(BJ)": [4.0, 3.9, 3.9], "spread": [0.0, 0.0, 0.1]}, "other_reactions": [{"equation": "HfI₄ → HfI₃* + I*", "doubts": ["Some of these results are doubtful; see the notes after them."], "r²SCAN+rVV10": {"reaction_energy_eV": -1.32}, "notes_on_the_results": {"doubts": ["No barrier was found.", "At 250 °C its product mostly falls back.", "Its path starts from a shallow minimum 0.67 eV above the bound molecule in r²SCAN+rVV10, so a molecule that has settled needs at least that much."]}}], "notes_on_the_results": {"doubts": ["The face has rearranged under the bound molecule, in that 1 of its Mo–O and 1 of its O–H bonds parted. The binding includes that, and no barrier to it was searched for.", "D3's coefficients for Mo switch near these structures, by a step of about 0.18 eV for each such atom, so HSE06-D3(BJ)'s values are less sure."]}}, "SiO₂": {"cell": "1.45 nm², 101 atoms before the gas, 1×1 k-points and 540 eV", "whole_molecule": {"held_by": "2 bonds between its Hf and the face's O and 1 hydrogen bond between its I and the face's H", "shortest_distances_Å": {"its Hf to the face's O": 2.27, "its I to the face's H": 2.64}, "its_most_stretched_bond": "Hf–I, by 6%", "bader_charge_of_the_bound_molecule_e": -0.02, "binding_energy_eV": {"r²SCAN+rVV10": -1.35, "rev-vdW-DF2": -1.09, "optB88-vdW": -1.35, "HSE06-D3(BJ)": -1.64, "ωB97M-V": -1.52, "spread": "0.55 eV (41%)"}, "vibrations": "calculated", "desorption": {"log10_prefactor_per_second_at_250_C": 18.6, "log10_rate_constant_per_second": {"r²SCAN+rVV10": [3.4, 6.3, 8.3], "rev-vdW-DF2": [6.5, 8.8, 10.4], "optB88-vdW": [3.4, 6.3, 8.3], "HSE06-D3(BJ)": [0.0, 3.5, 5.9], "ωB97M-V": [1.4, 4.7, 6.9], "spread": [6.5, 5.3, 4.5]}}}, "fastest_reaction_by_r²SCAN+rVV10_at_250_C": {"equation": "O–H* + HfI₄ → O–HfI₃* + HI", "sort": "exchange of its I with the face's O–H", "lengths_at_its_top_Å": {"O–H, parting": 1.35, "H–I, forming": 1.8, "Hf–O, forming": 2.02}, "barrier_eV": {"r²SCAN+rVV10": 0.54, "rev-vdW-DF2": 0.51, "optB88-vdW": 0.49, "HSE06-D3(BJ)": 0.7, "ωB97M-V": 0.7, "spread": "0.21 eV (39%)"}, "top_eV": {"r²SCAN+rVV10": -0.81, "rev-vdW-DF2": -0.58, "optB88-vdW": -0.86, "HSE06-D3(BJ)": -0.94, "ωB97M-V": -0.83, "spread": "0.36 eV (44%)"}, "reaction_energy_with_the_by_product_in_the_gas_eV": {"r²SCAN+rVV10": -0.58, "rev-vdW-DF2": -0.41, "optB88-vdW": -0.64, "HSE06-D3(BJ)": -0.67, "ωB97M-V": -0.8, "spread": "0.39 eV (67%)"}, "the_same_with_the_product_settled_to_a_lower_form_which_the_rates_do_not_use_eV": {"r²SCAN+rVV10": -0.7, "rev-vdW-DF2": -0.58, "optB88-vdW": -0.75, "HSE06-D3(BJ)": -0.79, "ωB97M-V": -0.87, "spread": "0.29 eV (41%)"}, "desorption_barrier_of_the_by_product_eV": {"r²SCAN+rVV10": 0.32, "rev-vdW-DF2": 0.29, "optB88-vdW": 0.37, "HSE06-D3(BJ)": 0.41, "ωB97M-V": 0.3, "spread": "0.12 eV (38%)"}, "vibrations": "calculated", "log10_prefactor_per_second_at_250_C": 13.8}, "log10_rate_of_the_fastest_reaction_per_site_per_second": {"r²SCAN+rVV10": [4.0, 3.9, 3.9], "rev-vdW-DF2": [4.0, 3.9, 3.7], "optB88-vdW": [4.0, 3.9, 3.9], "HSE06-D3(BJ)": [4.0, 3.9, 3.9], "ωB97M-V": [4.0, 3.9, 3.9], "spread": [0.0, 0.0, 0.2]}}}, "comparison": {"about": "These are calculated steps on ideal slabs, and no forecast of whether or where a film grows, even where the methods agree. A rule that we built on such steps called 22 of 50 published cases of selective deposition rightly (44%), where always saying “no selectivity” gets 25. What follows comes from the same states as the rates above. The precursor's uptake is how often an empty site gains it for at least a second. Where the bound molecule stays that long, every collision is assumed to count, less any that a calculated saddle before that state turns back. Otherwise it's the collisions times the chance of its likeliest reaction that leaves its central atom there. It has a range where a product can fall back or carry that atom off, or where the whole molecule, if it ignored its neighbours, would fill most sites but leaves within a second, as the further step that uses that state up takes a second or no time. Where r²SCAN+rVV10 has a by-product leave within that second, its calculated exit is the further step, and gives no range.", "log10_of_the_precursor's_uptake_on_oxidised Mo_over_that_on_SiO₂": {"r²SCAN+rVV10": [0.0, 0.0, 0.0], "rev-vdW-DF2": [0.0, 0.0, 0.1], "optB88-vdW": [0.0, 0.0, 0.0], "HSE06-D3(BJ)": [0.0, 0.0, 0.0], "spread": [0.0, 0.0, 0.1]}, "at_250_C": "By r²SCAN+rVV10, on oxidised Mo the precursor is taken up by reacting (O–H* + HfI₄ → O–HfI₃* + HI), at about 10^4 s⁻¹. On SiO₂ the precursor is taken up by reacting (O–H* + HfI₄ → O–HfI₃* + HI), at about 10^4 s⁻¹. Its calculated uptake is within tenfold on the two by all 4 methods. It's over 1 s⁻¹ on both by all 4 methods."}, "run_times": {"about": "Measured hours of all the calculations that this pair draws on, most of which other records share. A card is a GPU.", "programs": ["dft", "dft", "PET-MAD-S 1.6.0", "simple-dftd3 1.7"], "r²SCAN+rVV10": {"core_hours": 176.06}, "rev-vdW-DF2": {"core_hours": 5.3}, "optB88-vdW": {"core_hours": 8.79}, "HSE06-D3(BJ)": {"core_hours": 25.78, "card_hours": 0.04}, "ωB97M-V": {"core_hours": 6.67, "card_hours": 0.06}, "searches, and other runs": {"core_hours": 110.4, "card_hours": 0.09}}}